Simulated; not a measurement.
{"material": "amorphous Zr₇₇Al₁₂Ti₁₁ oxide", "nominal_atomic_percent": {"Al": 4.08, "O": 65.99, "Ti": 3.74, "Zr": 26.19}, "how_its_cells_were_made": "The learned potential PET-MAD-S 1.6 cooled 6 melts of about 100 atoms (starting temperature 3700 to 4200 K) at 81 to 240 K/ps, with its pressure corrected to DFT's, to 45% of their starting temperature, and then to 300 K in a few ps. VASP, in r²SCAN+rVV10 without spin, then relaxed each glass's atoms and volume at 0 K. Springs kept the hot anions from pairing. So fast a quench leaves more disorder than a real glass has, and the composition may really crystallise or unmix.", "cell": "Number 1 of 6. One cell's values scatter about the glass's.", "atoms_in_the_cell": {"Al": 4, "O": 66, "Ti": 4, "Zr": 26}, "structure": {"method": "A learned potential's quench, last relaxed in r²SCAN+rVV10 by our DFT code.", "cubic_cell_side_angstrom": 10.753, "positions_angstrom": {"Al": [[0.49, 4.46, 7.88], [3.34, 0.46, 10.62], [8.74, 3.63, 7.6], [0.62, 5.9, 2.7]], "O": [[8.02, 4.91, 8.63], [5.5, 7.27, 6.38], [9.06, 9.13, 1.94], [3.76, 9.75, 2.52], [4.67, 10.06, 10.62], [10.14, 0.32, 9.57], [9.08, 10.1, 7.06], [4.76, 5.14, 8.3], [5.77, 0.13, 7.69], [0.8, 5.89, 6.81], [6.21, 4.62, 6.18], [9.81, 6.91, 3.29], [7.57, 6.09, 0.89], [7.02, 7.95, 4.25], [10.47, 5.29, 1.27], [2.17, 4.9, 2.1], [3.55, 1.44, 9.13], [0.92, 4.98, 4.28], [1.73, 2.35, 4.26], [1.8, 3.3, 7.63], [9.17, 1.84, 3.96], [9.44, 7.56, 10.06], [5.62, 7.33, 9.36], [1.3, 10.08, 4.48], [6.53, 2.11, 4.91], [0.89, 10.31, 2.11], [8.68, 3.61, 0.16], [6.93, 5.79, 3.24], [6.47, 1.32, 0.2], [3.83, 9.33, 8.13], [7.55, 9.77, 10.13], [10.44, 1.36, 6.24], [7.57, 8.24, 7.93], [4.23, 2.4, 6.58], [3.46, 5.46, 5.31], [1.83, 10.33, 10.18], [6.88, 10.15, 5.36], [2.08, 8.27, 6.32], [10.09, 3.04, 8.48], [1.46, 7.5, 2.72], [9.39, 4.28, 3.77], [2.77, 6.74, 8.41], [4.85, 4.53, 3.28], [8.16, 6.39, 6.14], [1.82, 0.16, 7.27], [6.44, 8.89, 1.98], [0.27, 2.7, 1.77], [2.63, 1.22, 1.32], [5.89, 2.89, 8.49], [4.68, 6.46, 1.32], [2.79, 7.66, 0.0], [10.21, 7.96, 5.59], [2.95, 4.36, 10.12], [0.33, 5.1, 9.54], [0.3, 8.82, 8.21], [3.98, 2.2, 3.37], [9.92, 4.18, 6.39], [5.52, 4.44, 0.07], [1.14, 2.27, 10.15], [9.39, 9.97, 4.61], [4.08, 10.62, 4.95], [6.23, 0.54, 2.84], [4.47, 7.62, 3.74], [6.86, 3.27, 2.07], [7.87, 2.29, 6.97], [9.07, 1.07, 1.38]], "Ti": [[2.49, 6.61, 6.61], [5.94, 5.13, 1.79], [5.78, 2.26, 3.26], [6.04, 2.88, 6.6]], "Zr": [[10.65, 2.91, 4.83], [6.83, 3.04, 10.29], [1.22, 4.04, 0.39], [8.34, 0.82, 5.52], [2.59, 0.51, 3.28], [3.72, 3.31, 8.48], [3.94, 0.28, 6.94], [9.22, 5.66, 10.36], [2.15, 8.7, 8.98], [5.52, 9.48, 3.86], [0.63, 1.5, 8.35], [6.48, 6.26, 7.76], [5.51, 6.14, 4.71], [0.34, 0.83, 0.68], [9.92, 5.97, 5.26], [2.89, 4.07, 3.84], [0.38, 9.77, 6.24], [7.43, 10.6, 1.22], [5.73, 9.44, 9.1], [10.62, 9.0, 3.27], [3.31, 7.9, 2.0], [9.18, 9.24, 9.0], [8.1, 8.52, 5.94], [4.1, 6.12, 10.03], [7.87, 7.48, 2.36], [9.05, 3.09, 2.16]]}}, "density": {"method": "The volume that VASP's r²SCAN+rVV10 gave after the learned potential's quench.", "known_error": "It was 4% from the measured density (root mean square) in 45 oxide glasses and dense films.", "g_per_cm3": 4.98}, "thermal_conductivity": {"method": "Calculated by the harmonic theory of Allen and Feldman, in r²SCAN+rVV10 without spin, by our plane-wave PAW DFT code. That relaxed the cell's atoms again at its volume, to 0.003 eV/Å, and found its force constants by perturbation theory, at 500 eV and Γ. They were interpolated to 4×4×4 wavevectors, with the long-ranged forces of the Born charges. A mode's diffusivity sums its couplings to the others by the heat flux, and we gave that sum's delta function a Gaussian's standard deviation of 1.2 meV, which is four spacings of the lower half of the modes. The modes have Bose–Einstein statistics, and the structure is frozen at every temperature. Anharmonicity, the long free paths of sound waves, any electrons' heat and a film's interfaces are left out.", "known_error": "It usually reads low, and it failed its check on films. For about 55 bulk oxide glasses at room temperature, it gave a median 0.8 of the measured value, and 0.65 to 1.1 for eight in ten. About a quarter of those were measured as diffusivities, which we multiplied by our own heat capacities. For 19 oxide and nitride films the median was 0.8 too, but that range was 0.5 to 1.6, and it predicted the changes between one laboratory's films no better than assuming none. In–Zn and In–Ga–Zn oxides read 0.45 to 0.75, and no oxide of Hf or Zr could be checked. Other temperatures are nearly unchecked, and the cold values can be much lower still, as Si₃N₄'s was at 100 K.", "at_300_k_w_per_m_k": 1.05, "along_x_y_and_z_at_300_k_w_per_m_k": [1.02, 1.09, 1.04], "by_temperature_w_per_m_k": {"100 K": 0.496, "150 K": 0.713, "200 K": 0.867, "250 K": 0.976, "300 K": 1.05, "400 K": 1.15, "500 K": 1.2, "600 K": 1.23}}, "dielectric_response": {"method": "Perturbation theory in r²SCAN+rVV10 by our DFT code, on a shifted 2×2×2 mesh, with the ions' part from the harmonic modes at Γ. One soft mode can dominate that part in a cell.", "known_error": "These weren't themselves checked against measurements. In 356 oxide cells both constants were a median 2% above those of a method in VASP, whose static constant erred by about 25% against measured oxides. That one was 1.6 to 1.8 times too high for five of nine films with much La or Zr, and only 0.4 to 0.6 of the four highest measured constants, those of Nb₂O₅, SrTa₂O₆, LaLuO₃ and a bismuth borate.", "electronic_dielectric_constant": 4.5, "static_dielectric_constant": 19.4, "mean_born_charges_e": {"Al": 3.0, "O": -2.5, "Ti": 4.65, "Zr": 5.16}}, "notes_on_the_results": {"remarks": ["1 of the 6 melts showed Bragg peaks at first, and ended amorphous only when cooled again, faster."]}, "run_times": ["r²SCAN+rVV10 relaxation, perturbation theory with a field and Allen–Feldman sums in our DFT code (100 atoms): 554 s on 16 vCPUs (AMD EPYC)."]}